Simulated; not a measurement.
{"formula": "BaSrAg2", "space_group": "Amm2", "property": "electric field gradients and quadrupole couplings", "method": {"name": "r²SCAN", "program": "dft", "known_error": "In our tests on 74 crystals, 83 quadrupole couplings of various elements lay typically 10% from the measured ones, and within 25% four times in five, though small ones can be far off."}, "notes": ["The gradients are for atoms at rest. Vzz is the tensor's principal value of largest size. A coupling is the size of eQVzz/h, for the isotope's tabulated quadrupole moment Q (Stone, IAEA, INDC(NDS)-0833, 2021). A site's number counts its element's sites in the structure's order."], "caution": "Some of these results are doubtful; see the notes after them.", "structure": {"cell": {"a": 4.864, "b": 4.571, "c": 12.269}, "sites": [["Ba", "2a", 0, 0, 0], ["Sr", "2b", 0.5, 0, 0.2774], ["Ag", "2a", 0, 0, 0.7111], ["Ag", "2b", 0.5, 0, 0.5787]], "relaxed_in": "r²SCAN", "starting_structure": "a calculated one from the Alexandria database"}, "values": {"sites": {"Ba": {"Vzz_1e21_V_per_m2": -1.4, "asymmetry": 0.97, "Vzz_axis": "along b", "isotope": "137Ba", "quadrupole_coupling_size_MHz": 7.96, "highest_NQR_line_MHz": 4.56}, "Sr": {"Vzz_1e21_V_per_m2": 2.08, "asymmetry": 0.01, "isotope": "87Sr", "quadrupole_coupling_size_MHz": 15.4, "highest_NQR_line_MHz": 2.56}, "Ag1": {"Vzz_1e21_V_per_m2": -5.44, "asymmetry": 0.09}, "Ag2": {"Vzz_1e21_V_per_m2": 6.95, "asymmetry": 0.05}}}, "ground_state": {"method": "r²SCAN", "program": "dft", "energy_above_hull_meV_per_atom": 8, "magnetic_order": "none"}, "notes_on_the_results": {"notes": ["At Sr, Ag1 and Ag2, a coarser mesh of k-points may change the gradient by up to a quarter, or by 0.04 × 10²¹ V/m² where it is small.", "Where the asymmetry is near 1, Vzz's sign and axis say little."]}, "run_times": {"this_property": ["r²SCAN single point with electric field gradients, 2 runs (4 atoms): 22 s (2,880 k-points) and 47 s (7,344 k-points) on 16 vCPUs (AMD EPYC)."]}}